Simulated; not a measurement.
{"formula": "Mn2Pt4Cu3", "space_group": "C2/m", "property": "orbital make-up of the electronic states", "method": {"name": "r²SCAN, with Löwdin's projections of the states", "program": "our DFT code", "known_error": "In our tests on 61 crystals, our DFT code and VASP agreed within 0.05 eV on a centre and 1 point on a share nine times in ten, but another choice of orbitals often changes a share by 10 to 60% of itself, and typically moves a centre by 0.1 eV, or by 0.3 for an early metal's d and 0.7 for a metal's p."}, "notes": ["Our DFT code projects the states on free atoms' orbitals, made orthogonal by Löwdin's method, and our own script averages over energy, so counts and shares are approximate.", "A shell's centre is the mean energy of the middle 80% of its filled states, over all its element's atoms, and its marks are the means around their 10% and 90% points. Its count includes its share of the bonds, so a formally empty shell has one too.", "Energies are from the Fermi level, and states are counted down to −12 eV. A shell may have gaps between its marks, so its centre is a mean and needn't be a level. Weight in a distant band can pull a mark far out, and the centre too.", "Densities of states are of both spins, and are converged to about 5%, except beside narrow peaks and in dips. Those at the Fermi level are averaged over about 0.1 eV, so beside a steep edge they take in its tail.", "The rest of the states lies in shells that aren't named, such as most elements' outer s, or in no orbital, as between the atoms. Most metals' empty p shells aren't projected on, so their neighbours' counts and shares take in part of that weight.", "These states are calculated without spin–orbit coupling, which would split Pt 5d.", "The remaining notes are on the crystal's structure and ground state.", "r²SCAN can give a metal moments that are too large, or that the real one lacks, and can choose the wrong order."], "values": {"filled_shells": {"Mn 3d": {"electrons_per_atom": 5.5, "centre_eV": -3.04, "lower_mark_eV": -5.2, "upper_mark_eV": -1.1}, "Pt 5d": {"electrons_per_atom": 9.1, "centre_eV": -3.41, "lower_mark_eV": -5.6, "upper_mark_eV": -1.0}, "Cu 3d": {"electrons_per_atom": 9.8, "centre_eV": -2.63, "lower_mark_eV": -4.4, "upper_mark_eV": -1.3}}, "states_at_the_fermi_level_per_eV_per_atom": 0.34, "mean_states_per_eV_per_atom_in_ranges_from_the_fermi_level": {"−1.5 to 0 eV": 1.0, "−0.3 to 0 eV": 0.4, "0 to 0.3 eV": 0.31, "0 to 1.5 eV": 0.34}, "shares_at_the_fermi_level_percent": {"Pt 5d": 46, "Mn 3d": 13, "Cu 3d": 10, "the rest": 31}, "states_at_the_fermi_level_per_eV_per_atom_of_its_element": {"Mn 3d": 0.2, "Pt 5d": 0.35, "Cu 3d": 0.11}}, "structure": {"cell": {"a": 8.367, "b": 3.87, "c": 8.061, "beta": 107.08}, "sites": [["Mn", "4i", 0.3286, 0, 0.7763], ["Pt", "4i", 0.011, 0, 0.3374], ["Pt", "4i", 0.3353, 0, 0.1126], ["Cu", "2a", 0, 0, 0], ["Cu", "4i", 0.3383, 0, 0.4485]], "relaxed_in": "r²SCAN", "starting_structure": "a calculated one from the Alexandria database"}, "ground_state": {"method": "r²SCAN", "program": "our DFT code", "energy_above_hull_meV_per_atom": 33, "magnetic_order": "antiferromagnetic"}, "notes_on_the_results": {"notes": ["Within 1.5 eV of the Fermi level the density of states, per eV and atom and averaged over about 0.1 eV, is highest (1.76) at the lower end of that range. Within 1.5 eV of the Fermi level it is lowest (0.28) at +0.35 eV."]}, "run_times": {"this_property": ["Our DFT code, r²SCAN single point with density of states (18 atoms, 500 k-points, 2,592-point k-mesh for the density of states, spin-polarised): 3.4 min on 16 vCPUs (AMD EPYC)."]}}